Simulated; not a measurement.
{"material": "amorphous Hf₀.₇Al₀.₃O₁.₁₃N₀.₄₈ on monolayer MoTe₂", "family": "amorphous insulators on monolayer channels", "design": {"channel": "MoTe2", "host": "Hf", "guest": "Al", "share": 0.3, "nitrogen": 0.3}, "what": "one cell of amorphous Hf₀.₇Al₀.₃O₁.₁₃N₀.₄₈", "formula": "Al12Hf29N20O46", "method": "Quenched from the melt with the learned potential PET-MAD, which also gave the vibrations, and relaxed with its cell in r²SCAN (our DFT code). The gap with vibrations is from one snapshot, so its difference from the gap at rest is noisy. A gap is at Γ. It passes over one filled level for every 20 anions, and up to as many empty ones that are spread over fewer than ten atoms. The optical permittivity is from r²SCAN in VASP.", "check_against_measurements": {"summary": "This method failed its check, against 20 barriers for holes by photoemission on MoS₂ and WS₂ of one or more layers. A change of insulator was 1.31 eV off (root mean square), where 0.5 was allowed and predicting no change gives 1.28. The values were 1.0 eV off, and the worst, one each of TiO₂ and ZnO, 2.5 eV. Three changes of channel on silica were 0.95 eV off, against 0.57. Six conduction edges by internal photoemission were from 0.4 eV too low to 1.4 eV too high. These figures are from before hydrogen was tethered to the anions in the melt. The channel's gap, which the barrier for electrons subtracts, is unchecked, as are the density, the permittivity and the bonds.", "properties": {}}, "caveats": ["By our own rule, a cell is partly crystallised if its cations' strongest Bragg peak is over half a perfect crystal's. Glassy ones have 0.15 to 0.4 of it, and some lie between.", "The hybrid's gaps of these glasses can miss those of real films by about 2 eV either way. Silica's is 9.9 eV against a measured 8.9 (Afanas'ev and Stesmans, 2000)."], "quench_ps": 13.8, "partly_crystallised": false, "density_g_cm3": 7.897, "optical_permittivity_zz": 4.582, "gap_ev": {"r2scan": 3.312, "hse06": 4.18, "dielectric_dependent_pbe0": 4.665, "dielectric_dependent_pbe0_with_vibrations": 4.7}, "cations": {"Al": {"anions_around": 4.25, "median_bond_angstrom": 1.827}, "Hf": {"anions_around": 5.966, "median_bond_angstrom": 2.111}}, "largest_force_left_ev_angstrom": 0.047, "structure_from_learned_potential": {"lattice_angstrom": [[11.07, 0.0, 0.0], [0.0, 11.07, 0.0], [0.0, 0.0, 11.07]], "sites_fractional": [["Hf", 0.9175, 0.6757, 0.9125], ["Hf", 0.2914, 0.2746, 0.6816], ["Al", 0.8778, 0.1783, 0.3644], ["Hf", 0.507, 0.7283, 0.7023], ["N", 0.2021, 0.4263, 0.7387], ["Hf", 0.3765, 0.9302, 0.4896], ["Hf", 0.3006, 0.4702, 0.2206], ["Hf", 0.1223, 0.9849, 0.2461], ["N", 0.4914, 0.9032, 0.6392], ["O", 0.6376, 0.4838, 0.8023], ["O", 0.0674, 0.7868, 0.3145], ["Hf", 0.326, 0.2029, 0.1705], ["O", 0.7187, 0.4931, 0.3041], ["Hf", 0.6628, 0.2914, 0.167], ["N", 0.0156, 0.8338, 0.8552], ["O", 0.4375, 0.354, 0.2435], ["O", 0.426, 0.8457, 0.3421], ["O", 0.3203, 0.5298, 0.3957], ["N", 0.2776, 0.66, 0.1979], ["Hf", 0.2637, 0.5464, 0.568], ["O", 0.8174, 0.2423, 0.8422], ["Al", 0.3705, 0.7071, 0.0642], ["N", 0.588, 0.1538, 0.7007], ["N", 0.6757, 0.9187, 0.176], ["O", 0.6915, 0.1674, 0.032], ["Hf", 0.8981, 0.8658, 0.7046], ["Hf", 0.8532, 0.8786, 0.3714], ["Hf", 0.1186, 0.8053, 0.4863], ["O", 0.6939, 0.3901, 0.5869], ["Al", 0.6115, 0.5624, 0.9466], ["Al", 0.4703, 0.0375, 0.7429], ["N", 0.0356, 0.1514, 0.3119], ["N", 0.177, 0.3361, 0.2274], ["N", 0.8258, 0.708, 0.75], ["N", 0.4248, 0.3301, 0.566], ["O", 0.9816, 0.5255, 0.3049], ["Al", 0.042, 0.4474, 0.7976], ["O", 0.2567, 0.6858, 0.952], ["O", 0.8919, 0.324, 0.4364], ["Hf", 0.9884, 0.4892, 0.4815], ["Al", 0.9696, 0.1879, 0.8644], ["O", 0.6904, 0.8442, 0.4614], ["N", 0.7709, 0.9919, 0.7058], ["O", 0.8676, 0.5015, 0.865], ["Al", 0.3713, 0.6878, 0.3452], ["Al", 0.1169, 0.7235, 0.1711], ["O", 0.1493, 0.4018, 0.4976], ["Hf", 0.6994, 0.0885, 0.8456], ["O", 0.3149, 0.4122, 0.0325], ["N", 0.3393, 0.6423, 0.7233], ["Hf", 0.7994, 0.0359, 0.1138], ["O", 0.7966, 0.0577, 0.4333], ["O", 0.6106, 0.6346, 0.5924], ["O", 0.7739, 0.9436, 0.9527], ["O", 0.8202, 0.1964, 0.2161], ["Hf", 0.1845, 0.7655, 0.8051], ["Hf", 0.5636, 0.3363, 0.6927], ["O", 0.4234, 0.3685, 0.8224], ["O", 0.7371, 0.6486, 0.0238], ["O", 0.0807, 0.6013, 0.8415], ["N", 0.5091, 0.053, 0.438], ["Hf", 0.1566, 0.2435, 0.4087], ["O", 0.9302, 0.9623, 0.2273], ["Hf", 0.0852, 0.9738, 0.9679], ["O", 0.1016, 0.6281, 0.5507], ["Hf", 0.6599, 0.0062, 0.5571], ["Al", 0.7463, 0.3985, 0.4355], ["N", 0.3242, 0.109, 0.7588], ["O", 0.3065, 0.7353, 0.4918], ["O", 0.247, 0.9196, 0.8866], ["O", 0.3127, 0.1782, 0.3586], ["O", 0.8052, 0.7168, 0.2965], ["Hf", 0.6247, 0.8412, 0.998], ["O", 0.5904, 0.3974, 0.0268], ["Al", 0.8559, 0.367, 0.9461], ["Al", 0.1829, 0.0471, 0.6969], ["O", 0.1914, 0.891, 0.6502], ["Hf", 0.5158, 0.9708, 0.2447], ["N", 0.5379, 0.9881, 0.8908], ["Hf", 0.7795, 0.5402, 0.6911], ["O", 0.9471, 0.1007, 0.003], ["N", 0.951, 0.859, 0.5275], ["N", 0.1684, 0.1213, 0.0853], ["O", 0.2057, 0.9564, 0.413], ["Hf", 0.8499, 0.5686, 0.1926], ["O", 0.4588, 0.5896, 0.9928], ["O", 0.8223, 0.4018, 0.0976], ["Hf", 0.3794, 0.9996, 0.9875], ["O", 0.3449, 0.0207, 0.1801], ["O", 0.5877, 0.7203, 0.8591], ["O", 0.9475, 0.4514, 0.6638], ["N", 0.1312, 0.8719, 0.1032], ["Hf", 0.3004, 0.5215, 0.87], ["O", 0.5215, 0.639, 0.3307], ["N", 0.4548, 0.848, 0.0741], ["Al", 0.4494, 0.3393, 0.978], ["O", 0.1722, 0.1665, 0.582], ["O", 0.5311, 0.1573, 0.2197], ["Hf", 0.6698, 0.6599, 0.4144], ["O", 0.9878, 0.6551, 0.0927], ["O", 0.6562, 0.2841, 0.3679], ["N", 0.0223, 0.3297, 0.9328], ["Hf", 0.0485, 0.2475, 0.126], ["O", 0.4149, 0.1881, 0.0096], ["O", 0.0559, 0.0802, 0.7884], ["Hf", 0.4856, 0.2356, 0.4036], ["O", 0.8145, 0.5561, 0.5007]]}, "structure_after_r2scan": {"lattice_angstrom": [[11.338, 0.016, -0.322], [0.016, 11.041, -0.195], [-0.322, -0.195, 10.958]], "sites_fractional": [["Hf", 0.9515, 0.6757, 0.9014], ["Hf", 0.3131, 0.2742, 0.6927], ["Al", 0.878, 0.1791, 0.3807], ["Hf", 0.5049, 0.7321, 0.7026], ["N", 0.2161, 0.4296, 0.721], ["Hf", 0.3782, 0.9334, 0.4802], ["Hf", 0.2872, 0.4682, 0.218], ["Hf", 0.1054, 0.982, 0.2516], ["N", 0.4952, 0.9031, 0.6316], ["O", 0.6373, 0.4792, 0.81], ["O", 0.081, 0.7833, 0.3091], ["Hf", 0.2986, 0.1985, 0.1614], ["O", 0.7289, 0.4556, 0.2742], ["Hf", 0.6637, 0.2864, 0.1768], ["N", 0.0296, 0.8332, 0.8416], ["O", 0.4147, 0.3448, 0.242], ["O", 0.4279, 0.8429, 0.3355], ["O", 0.3179, 0.5281, 0.3961], ["N", 0.2796, 0.6604, 0.1931], ["Hf", 0.2597, 0.5496, 0.5659], ["O", 0.8129, 0.2462, 0.8386], ["Al", 0.3764, 0.7096, 0.0681], ["N", 0.594, 0.1476, 0.705], ["N", 0.6844, 0.9225, 0.1899], ["O", 0.6963, 0.1618, 0.0332], ["Hf", 0.9057, 0.8668, 0.6947], ["Hf", 0.8337, 0.8799, 0.3655], ["Hf", 0.1182, 0.8083, 0.4847], ["O", 0.693, 0.3875, 0.5919], ["Al", 0.6051, 0.5526, 0.9558], ["Al", 0.4786, 0.0347, 0.741], ["N", 0.0305, 0.1585, 0.3289], ["N", 0.1606, 0.3405, 0.2295], ["N", 0.8383, 0.7105, 0.7423], ["N", 0.4304, 0.3199, 0.5687], ["O", 0.9708, 0.536, 0.3115], ["Al", 0.063, 0.4376, 0.7758], ["O", 0.2627, 0.6978, 0.9505], ["O", 0.8855, 0.3285, 0.4467], ["Hf", 0.9796, 0.4978, 0.485], ["Al", 0.9651, 0.185, 0.8476], ["O", 0.6847, 0.8482, 0.4652], ["N", 0.7804, 0.9933, 0.7072], ["O", 0.8543, 0.5188, 0.8766], ["Al", 0.3715, 0.6851, 0.3468], ["Al", 0.1188, 0.722, 0.1646], ["O", 0.1359, 0.4118, 0.4889], ["Hf", 0.7085, 0.084, 0.8518], ["O", 0.3077, 0.4197, 0.0295], ["N", 0.3407, 0.6486, 0.7233], ["Hf", 0.8005, 0.0323, 0.115], ["O", 0.7923, 0.0628, 0.4405], ["O", 0.6107, 0.638, 0.5998], ["O", 0.7741, 0.9282, 0.9609], ["O", 0.8252, 0.1982, 0.2255], ["Hf", 0.1947, 0.7755, 0.7988], ["Hf", 0.5745, 0.3326, 0.6984], ["O", 0.429, 0.3649, 0.8278], ["O", 0.7082, 0.6422, 0.0542], ["O", 0.0973, 0.5923, 0.839], ["N", 0.507, 0.0553, 0.4336], ["Hf", 0.1631, 0.2473, 0.4168], ["O", 0.9255, 0.9623, 0.2385], ["Hf", 0.0861, 0.9829, 0.968], ["O", 0.1031, 0.6371, 0.5566], ["Hf", 0.6606, 0.0145, 0.5609], ["Al", 0.7424, 0.3984, 0.437], ["N", 0.3343, 0.1008, 0.7636], ["O", 0.3072, 0.74, 0.4879], ["O", 0.2465, 0.9283, 0.8956], ["O", 0.3059, 0.1735, 0.3498], ["O", 0.7927, 0.7077, 0.3033], ["Hf", 0.632, 0.8266, 0.0074], ["O", 0.5849, 0.3941, 0.0403], ["Al", 0.8788, 0.3745, 0.9304], ["Al", 0.1872, 0.0528, 0.6983], ["O", 0.1928, 0.8959, 0.6501], ["Hf", 0.518, 0.9711, 0.2415], ["N", 0.5481, 0.9822, 0.8892], ["Hf", 0.7739, 0.5437, 0.6996], ["O", 0.9368, 0.1013, 0.9863], ["N", 0.9496, 0.8568, 0.514], ["N", 0.1376, 0.1177, 0.1102], ["O", 0.2043, 0.9608, 0.4153], ["Hf", 0.8434, 0.5631, 0.1852], ["O", 0.4552, 0.5877, 0.9864], ["O", 0.8754, 0.3871, 0.0912], ["Hf", 0.3952, 0.0046, 0.9749], ["O", 0.3539, 0.0251, 0.1602], ["O", 0.5916, 0.7129, 0.8585], ["O", 0.9443, 0.466, 0.6662], ["N", 0.1107, 0.8706, 0.0985], ["Hf", 0.3015, 0.5307, 0.8689], ["O", 0.5187, 0.6287, 0.3385], ["N", 0.4665, 0.8476, 0.0734], ["Al", 0.4416, 0.3431, 0.9891], ["O", 0.181, 0.1743, 0.5884], ["O", 0.5441, 0.1552, 0.2154], ["Hf", 0.6645, 0.6682, 0.4246], ["O", 0.9855, 0.6491, 0.0884], ["O", 0.6447, 0.2861, 0.3758], ["N", 0.0295, 0.3303, 0.892], ["Hf", 0.016, 0.2514, 0.1563], ["O", 0.3965, 0.1936, 0.0095], ["O", 0.0573, 0.0761, 0.7794], ["Hf", 0.4784, 0.2361, 0.3971], ["O", 0.7969, 0.5512, 0.4952]]}, "run_times": ["r²SCAN and HSE06 on the channel in our DFT code, 2 runs (3 to 12 atoms): 17 to 235 s each on 16 vCPUs (AMD EPYC, Intel Xeon).", "melt, quench and vibrations of the glass with PET-MAD, 6 runs (107 atoms): 2,194 to 2,642 s each on 4 vCPUs (AMD EPYC).", "r²SCAN relaxation of the glass in our DFT code, 6 runs (107 atoms): 105 to 337 s each on 16 vCPUs (AMD EPYC, Intel Xeon).", "levels of the glass in our DFT code, once with HSE06 and twice with dielectric-dependent PBE0, 6 runs (107 atoms): 525 to 742 s each on 16 vCPUs (AMD EPYC, Intel Xeon).", "melt and quench of the film with PET-MAD, 16 runs (160 atoms): 1,606 to 3,348 s each on 4 vCPUs (AMD EPYC, Intel Xeon).", "relaxation of the sheet on the film with PET-MAD and D3, 16 runs (196 atoms): 418 to 802 s each on 4 vCPUs (AMD EPYC, Intel Xeon).", "r²SCAN+rVV10 relaxation of the stack in our DFT code, 16 runs (196 atoms): 125 to 817 s each on 16 vCPUs (AMD EPYC, Intel Xeon)."]}